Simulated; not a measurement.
{"formula": "InAlW2O8", "space_group": "P-3m1", "property": "refractive index and optical absorption", "method": {"name": "r²SCAN+U by independent particles, moved to HSE06's gap, without excitons, local fields, phonons or spin–orbit coupling", "program": "dft", "known_error": "In our tests on 54 crystals with direct gaps over 1.2 eV, it missed the refractive index measured below the gap by 3% on average, while Abbe numbers were about a quarter too high, and absorption near the edge was often only half the measured."}, "notes": ["If p, d or f levels of W form a band edge, spin–orbit coupling mixes them, which can brighten a weak or forbidden transition, though not one that parity forbids.", "The onsets share the error of HSE06's gap. In our tests on 35 oxides of early transition metals to which it gave over 4 eV, HSE06's gap was always wider than the measured one, mostly an edge of absorption, by 1.0 eV on average.", "The remaining notes are on the crystal's structure and ground state.", "In our tests on oxides, the gap in r²SCAN with a U missed measured ones by 0.5 eV on average, and was about as often too wide as too narrow."], "structure": {"cell": {"a": 5.589, "c": 7.242}, "sites": [["In", "1a", 0, 0, 0], ["Al", "1b", 0, 0, 0.5], ["W", "2d", "1/3", "2/3", 0.2703], ["O", "2d", "1/3", "2/3", 0.0298], ["O", "6i", 0.1578, 0.8422, 0.3471]], "relaxed_in": "r²SCAN+U (U = 3 eV on W)", "starting_structure": "a calculated one from the Open Quantum Materials Database"}, "values": {"refractive_index_at_long_wavelengths": 1.93, "electronic_permittivity": 3.71, "refractive_index_at_589_nm": 1.98, "refractive_index_at_589_nm_by_polarisation": {"across c": 1.97, "along c": 2.0}, "birefringence_at_long_wavelengths": 0.034, "birefringence_at_589_nm": 0.031, "abbe_number": 26, "onset_of_direct_absorption_at_1_per_μm_eV": 4.92, "onset_above_band_gap_eV": 0.06, "onset_of_direct_absorption_at_10_per_μm_eV": 4.99, "direct_absorption_at_589_nm_per_μm": 0, "efficiency_of_an_ideal_solar_cell_0.5_μm_thick_by_direct_absorption_percent": 0.0}, "ground_state": {"method": "r²SCAN+U", "program": "dft", "energy_above_hull_meV_per_atom": 119, "magnetic_order": "none"}, "notes_on_the_results": {"notes": ["Every transition is moved up by 0.63 eV, which makes the least direct gap 4.92 eV, as in HSE06. The band gap in HSE06 is 4.87 eV, and without phonons nothing is absorbed between the two.", "The transition across r²SCAN+U's least direct gap, at L, is weak: its Kane energy 2|p|²/m is 0.60 eV, as a mean over polarisations (0.78 across c and 0.24 along c). The first transition at that point whose mean Kane energy is 1 eV or more lies 0.64 eV higher. But absorption is strong just above that gap, so the transition across the least direct gap doesn't describe the edge.", "Up to 12 eV, the mean ε₂, smoothed by 0.1 eV, has 6 peaks, of which the lowest in energy and the most prominent are 3.4 at 5.2 eV, 5.8 at 6.7 eV, 4.8 at 8.5 eV and 3.7 at 11.0 eV."]}, "run_times": {"this_property": ["HSE06 single point with band energies (12 atoms, 36 k-points, bands at 3 k-points): 15 s on 16 vCPUs (AMD EPYC).", "r²SCAN+U single point with independent-particle optics (12 atoms, 240 k-points, 97 bands, k·p interpolation between the k-points): 47 s on 4 vCPUs (AMD EPYC).", "r²SCAN+U single point with independent-particle optics (12 atoms, 240 k-points, 1 k-point for the optics, 33 empty bands): 17 s on 4 vCPUs (AMD EPYC).", "Together these used 8.3 vCPU-minutes."]}}